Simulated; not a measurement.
{"formula": "TiVCrMn", "space_group": "P4mm", "property": "electric field gradients and quadrupole couplings", "method": {"name": "r²SCAN", "program": "dft", "known_error": "In our tests on 74 crystals, none a known magnet or with a U, 83 quadrupole couplings lay typically 10% from the measured ones, but small ones can be far off, and in four salts with nearly degenerate d orbitals Fe's Mössbauer splittings were mostly 1.6 to 3 times too large."}, "notes": ["The gradients are for atoms at rest. Vzz is the tensor's principal value of largest size. A coupling is the size of eQVzz/h, for the isotope's tabulated quadrupole moment Q (Stone, IAEA, INDC(NDS)-0833, 2021).", "The gradients are those of the magnetic state, whose order, uneven filling of the orbitals or slight distortion can give a site a gradient or an asymmetry that the structure's symmetry forbids. Where it makes a site's atoms differ, the largest is given. An NQR line leaves out the hyperfine field of that order, which would split it.", "The remaining notes are on the crystal's structure and ground state.", "r²SCAN puts the magnetic metals Cr, Fe and Co too low in energy beside many of their compounds, so one that has been made can seem unstable, most of all where that element is among its competing phases.", "r²SCAN can give a metal moments that are too large, or that the real one lacks, and can choose the wrong order."], "caution": "Some of these results are doubtful; see the notes after them.", "structure": {"cell": {"a": 3.018, "c": 6.095}, "sites": [["Ti", "1a", 0, 0, 0], ["V", "1a", 0, 0, 0.5051], ["Cr", "1b", 0.5, 0.5, 0.7368], ["Mn", "1b", 0.5, 0.5, 0.2698]], "relaxed_in": "r²SCAN", "starting_structure": "a calculated one from the Alexandria database"}, "values": {"sites": {"Ti": {"Vzz_1e21_V_per_m2": -0.95, "asymmetry": 0.0, "isotope": "49Ti", "quadrupole_coupling_size_MHz": 5.65, "highest_NQR_line_MHz": 1.21}, "V": {"Vzz_1e21_V_per_m2": -0.11, "asymmetry": 0.0, "Vzz_axis": "along c", "isotope": "51V", "quadrupole_coupling_size_MHz": 0.135, "highest_NQR_line_MHz": 0.029}, "Cr": {"Vzz_1e21_V_per_m2": 2.19, "asymmetry": 0.0, "isotope": "53Cr", "quadrupole_coupling_size_MHz": 7.94, "highest_NQR_line_MHz": 3.97}, "Mn": {"Vzz_1e21_V_per_m2": -1.5, "asymmetry": 0.0, "isotope": "55Mn", "quadrupole_coupling_size_MHz": 12.0, "highest_NQR_line_MHz": 3.6}}}, "ground_state": {"method": "r²SCAN", "program": "dft", "energy_above_hull_meV_per_atom": 51, "magnetic_order": "ferrimagnetic"}, "notes_on_the_results": {"notes": ["By Löwdin's projections, V's d orbitals hold 3.94 electrons, and dxy + dx²−y² − (dxz + dyz)/2 − dz² is 0.00, with z along the axis of Vzz. These counts move charge from anions to cations, so they compare only between sites with like neighbours, and to about 0.03 electron. A positive imbalance makes Vzz more positive, but uneven p orbitals, which aren't counted, often outweigh it.", "At Ti, Cr and Mn, a coarser mesh of k-points may change the gradient by up to a quarter, or by 0.04 × 10²¹ V/m² where it is small."]}, "run_times": {"this_property": ["r²SCAN single point with electric field gradients, 2 runs (4 atoms, spin-polarised): 43 s (7,056 k-points) and 1.7 min (17,576 k-points) on 16 vCPUs (AMD EPYC).", "r²SCAN single point (4 atoms, 3,872 k-points, spin-polarised): 3.4 min on 4 vCPUs (Intel Xeon).", "Together these used 52 vCPU-minutes."]}}